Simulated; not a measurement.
{"formula": "Cs3Ca2PaO6", "space_group": "C2/m", "property": "refractive index and optical absorption", "method": {"name": "r²SCAN by independent particles, moved to HSE06's gap, without excitons, local fields, phonons or spin–orbit coupling", "program": "dft", "known_error": "In our tests on 54 crystals with direct gaps over 1.2 eV, it missed the refractive index measured below the gap by 3% on average, while Abbe numbers were about a quarter too high, and absorption near the edge was often only half the measured."}, "notes": ["If p, d or f levels of Pa form a band edge, spin–orbit coupling mixes them, which can brighten a weak or forbidden transition, though not one that parity forbids. r²SCAN misplaces the f levels of Pa, so the transitions from or to them are unreliable.", "The onsets share the error of HSE06's gap. In our three tests on gaps that end in an empty f level, HSE06 without spin–orbit coupling lay 0 to 1.1 eV above the measured optical gap.", "Coordinates of k are in the reciprocal axes of the conventional cell.", "The remaining notes are on the crystal's structure and ground state.", "Few compounds of Pa have been made, so a missing competing phase is likelier than usual.", "Where empty 5f levels set the gap, that in r²SCAN can be far narrower than a hybrid functional's, and we haven't tested it against measurement.", "With spin–orbit coupling a gap in r²SCAN is usually too narrow, so it needn't be nearer the real one than the gap without."], "caution": "Some of these results are doubtful; see the notes after them.", "structure": {"cell": {"a": 6.203, "b": 10.747, "c": 7.138, "beta": 106.73}, "sites": [["Cs", "2a", 0, 0, 0], ["Cs", "4g", 0, 0.3297, 0], ["Ca", "4h", 0, 0.1666, 0.5], ["Pa", "2d", 0, 0.5, 0.5], ["O", "4i", 0.2512, 0, 0.6694], ["O", "8j", 0.2085, 0.3475, 0.6665]], "relaxed_in": "r²SCAN", "starting_structure": "a calculated one from the Alexandria database"}, "values": {"refractive_index_at_long_wavelengths": 1.89, "electronic_permittivity": 3.56, "refractive_index_at_589_nm": 1.92, "refractive_index_at_589_nm_by_polarisation": {"perpendicular to the ab plane": 1.9, "along a": 1.93, "along b": 1.93}, "birefringence_at_long_wavelengths": 0.029, "birefringence_at_589_nm": 0.029, "abbe_number": 38, "onset_of_direct_absorption_at_1_per_μm_eV": 4.67, "onset_above_band_gap_eV": 0.45, "onset_of_direct_absorption_at_10_per_μm_eV": 5.62, "direct_absorption_at_589_nm_per_μm": 0, "efficiency_of_an_ideal_solar_cell_0.5_μm_thick_by_direct_absorption_percent": 0.0}, "ground_state": {"method": "r²SCAN", "program": "dft", "energy_above_hull_meV_per_atom": 0, "magnetic_order": "none"}, "notes_on_the_results": {"notes": ["Every transition is moved up by 0.97 eV, which makes the least direct gap 4.23 eV, as in HSE06. That is also its band gap, to within 0.02 eV.", "The transition across r²SCAN's least direct gap, at the zone-boundary point k = (0, 1, 0), is weak: its Kane energy 2|p|²/m is 0.03 eV, as a mean over polarisations. The first transition at that point whose mean Kane energy is 1 eV or more lies 2.73 eV higher.", "Direct absorption that is under 1 per μm, but can still matter in a thick piece, begins at the least direct gap of 4.23 eV.", "The polarisations' onsets lie close together: their spread, from where one reaches 1 per μm to where all do, is 0.07 eV.", "Up to 11 eV, the mean ε₂, smoothed by 0.1 eV, has peaks of 2.2 at 6.2 eV and 4.6 at 8.4 eV.", "Spin–orbit coupling, which is left out, narrows the least direct gap by 0.28 eV, and may move the onsets by as much."]}, "run_times": {"this_property": ["HSE06 single point with band energies (12 atoms, 3×3×3 k-mesh, bands at 5 k-points): 95 s on 16 vCPUs (Intel Xeon).", "r²SCAN single point with independent-particle optics (12 atoms, 80 k-points, 115 bands, k·p interpolation between the k-points): 87 s on 4 vCPUs (Intel Xeon).", "r²SCAN single point with independent-particle optics (12 atoms, 80 k-points, 1 k-point for the optics, 44 empty bands): 35 s on 4 vCPUs (Intel Xeon).", "Together these used 33 vCPU-minutes."]}}